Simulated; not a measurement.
{"formula": "BaRu2In9", "space_group": "P6/mmm", "property": "electric field gradients and quadrupole couplings", "method": {"name": "r²SCAN", "program": "dft", "known_error": "In our tests on 74 crystals, 83 quadrupole couplings of various elements lay typically 10% from the measured ones, and within 25% four times in five, though small ones can be far off."}, "notes": ["The gradients are for atoms at rest. Vzz is the tensor's principal value of largest size. A coupling is the size of eQVzz/h, for the isotope's tabulated quadrupole moment Q (Stone, IAEA, INDC(NDS)-0833, 2021). A site's number counts its element's sites in the structure's order.", "Spin–orbit coupling is left out, which can move the gradients at and beside In. In our tests it moved some heavy elements' by next to nothing, and Bi's in Bi₂Se₃ by over half."], "caution": "Some of these results are doubtful; see the notes after them.", "values": {"sites": {"Ba": {"Vzz_1e21_V_per_m2": -0.13, "asymmetry": 0.0, "isotope": "137Ba", "quadrupole_coupling_size_MHz": 0.768, "highest_NQR_line_MHz": 0.384}, "Ru": {"Vzz_1e21_V_per_m2": 3.93, "asymmetry": 0.0, "isotope": "101Ru", "quadrupole_coupling_size_MHz": 43.8, "highest_NQR_line_MHz": 13.1}, "In1": {"Vzz_1e21_V_per_m2": -32.5, "asymmetry": 0.17, "Vzz_axis": "at right angles to c (towards a neighbouring Ru)", "isotope": "115In", "quadrupole_coupling_size_MHz": 606, "highest_NQR_line_MHz": 101}, "In2": {"Vzz_1e21_V_per_m2": 7.14, "asymmetry": 0.07, "Vzz_axis": "at right angles to c", "isotope": "115In", "quadrupole_coupling_size_MHz": 133, "highest_NQR_line_MHz": 22.2}}}, "structure": {"cell": {"a": 9.005, "c": 4.206}, "sites": [["Ba", "1a", 0, 0, 0], ["Ru", "2c", "1/3", "2/3", 0], ["In", "3f", 0.5, 0, 0], ["In", "6m", 0.2073, 0.4146, 0.5]], "relaxed_in": "r²SCAN", "starting_structure": "a calculated one from the Alexandria database"}, "ground_state": {"method": "r²SCAN", "program": "dft", "energy_above_hull_meV_per_atom": 41, "magnetic_order": "none"}, "notes_on_the_results": {"notes": ["By Löwdin's projections, In1's p orbital along the axis of Vzz holds 0.83 electrons, and the two across it 0.56 each on average; In2's p orbital along the axis of Vzz holds 0.62 electrons, and the two across it 0.69 each on average. These counts move charge from anions to cations, so they compare only between sites with like neighbours, and to about 0.03 electron. In our tests such counts followed large changes of a gradient, but not always those of about 10%.", "At Ba and Ru, a coarser mesh of k-points may change the gradient by up to a quarter, or by 0.04 × 10²¹ V/m² where it is small."]}, "run_times": {"this_property": ["r²SCAN single point with electric field gradients (12 atoms, 735 k-points): 11 s on 16 vCPUs (AMD EPYC).", "r²SCAN single point with electric field gradients (12 atoms, 432 k-points): 28 s on 4 vCPUs (AMD EPYC).", "r²SCAN single point (12 atoms, 432 k-points): 35 s on 4 vCPUs (AMD EPYC).", "Together these used 7.1 vCPU-minutes."]}}